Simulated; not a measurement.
{"formula": "HfTa2Co9", "space_group": "R-3m", "property": "magnetocrystalline anisotropy and orbital moments", "method": {"name": "r²SCAN with spin–orbit coupling, in the projected form, by second variation, summed by tetrahedra, without the spins' canting", "program": "dft", "known_error": "On 20 ferromagnetic metals in our tests, given their measured structures and orders, it had the measured easy direction for 16 and the anisotropy constant within a factor of two for 10, but another order can reverse its sign. r²SCAN has no unique form for spins that can tilt. On 60 random magnets with small cells, in the DFT code but with smearing, older PAW data and coarser k-meshes, the spin–orbit part in its multicollinear form, which we trust less, differed from the projected form's by a median of 21%, and had the other sign for 6."}, "notes": ["The anisotropy field is 2K/M, the magnetic hardness is √(K/μ₀M²), and the bound on the energy product is for a coercivity as large as that field.", "With so heavy an element, second variation can be a third off a self-consistent result.", "The anisotropy is for 0 K, and includes the dipolar energy. We haven't tested the orbital moments against measurements.", "An element's sites are numbered as they come in the structure.", "The remaining notes are on the crystal's structure and ground state.", "r²SCAN puts the magnetic metals Cr, Fe and Co too low in energy beside many of their compounds, so one that has been made can seem unstable, most of all where that element is among its competing phases.", "r²SCAN can give a metal moments that are too large, or that the real one lacks, and can choose the wrong order."], "values": {"anisotropy_constant_MJ_per_m3": 1.19, "anisotropy_energy_meV_per_magnetic_atom": 0.13, "easy_axis": "c", "direction_is_clear_of_the_k_point_error": true, "anisotropy_field_T": 3.0, "magnetic_hardness_parameter": 1.21, "bound_on_the_energy_product_kJ_per_m3": 203, "spin_magnetisation_T": 1.01, "orbital_moments_μB": {"spins along c": {"Hf": -0.036, "Co1": 0.132, "Co2": 0.12, "Co3": 0.093}, "spins along a": {"Hf": -0.047, "Co1": 0.099, "Co2": 0.078, "Co3": 0.099}}}, "structure": {"cell": {"a": 4.742, "c": 23.462}, "sites": [["Hf", "3a", 0, 0, 0], ["Ta", "6c", 0, 0, 0.1428], ["Co", "3b", 0, 0, 0.5], ["Co", "6c", 0, 0, 0.333], ["Co", "18h", 0.1659, 0.8341, 0.249]], "relaxed_in": "r²SCAN", "starting_structure": "a calculated one from the Alexandria database"}, "ground_state": {"method": "r²SCAN", "program": "dft", "energy_above_hull_meV_per_atom": 63, "magnetic_order": "ferromagnetic"}, "notes_on_the_results": {"notes": ["Spin–orbit coupling is added to the collinear state by second variation. In r²SCAN the spin moments within atomic spheres are Hf −0.32, Co1 1.66, Co2 1.68, Co3 1.64 μB. The magnetic atoms are taken to be those of Co1, Co2 and Co3.", "The easy axis is c. Spins at right angles to it, along a, cost 0.126 meV per magnetic atom more, so K = 1.19 MJ/m³, to within about 0.24 from the k-points and how they are summed.", "In meV per magnetic atom, the energy along a less that along c is made of +0.169 from spin–orbit coupling in second variation with smearing, −0.051 from removing the smearing and +0.008 from the dipolar fields between the atoms (without a sample's shape). Half the change in each element's spin–orbit energy is Hf +0.057, Ta −0.126, Co +0.222. That splits what two elements cause together equally between them, and would add up to the first part if second order were exact.", "Orbital moments are means over a site's atoms, projected on orthogonalised (Löwdin) atomic orbitals, in second variation, and positive where parallel to the atom's spin.", "The dipolar part is summed over the spin density of the run without spin–orbit coupling. It leaves out each atom's field on itself, taking an atom to be all the points that lie nearest to it. With touching spheres as the atoms, it would be +0.009 meV per magnetic atom, in place of +0.008.", "In its projected form, r²SCAN sees the spin density only along the direction that is being tested, so a tilt of the spins away from that direction has no exchange field. Symmetry lets the spins cant when they lie along some of these directions. The projected form leaves out the energy of that canting, which can exceed the whole anisotropy, and reverse its sign.", "The finest k-mesh has 6,912 points. The directions' energies are summed on it by tetrahedra, which have no smearing but converge more slowly with the k-mesh. The density, the spin and orbital moments and the elements' shares have a Gaussian smearing of 0.1 eV. The PAW data and the cutoff, of 561 eV, are the defaults of the DFT code."]}, "run_times": {"this_property": ["r²SCAN single point (12 atoms, 256 k-points, spin-polarised): 44 s on 4 vCPUs (Intel Xeon).", "NumPy and SciPy, dipolar sum over the spin density: 8 s on 4 vCPUs (Intel Xeon).", "r²SCAN single point with force-theorem magnetic anisotropy, continued from the converged state, 2 runs (12 atoms, 256 k-points, spin-polarised): 6.5 min (2,048-point k-mesh for the non-self-consistent bands) and 17 min (6,912-point k-mesh for the non-self-consistent bands) on 4 vCPUs (Intel Xeon).", "Together these used 97 vCPU-minutes."]}}